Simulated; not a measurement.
{"series": "Metals through monolayer h-BN with no defect, at 6% biaxial tension", "what_changes": "the metal", "about": "These values are gathered from the members' own records, and the series may have further members that aren't given here. A pair of members is compared in the methods that have both. The methods disagree on it if two put it in opposite orders, each by more than any stated margin, and it's otherwise too close to tell if one is within that margin. Signs are counted likewise. A percentage is null where the mean size is within the margin. Agreement between methods doesn't show that they're right.", "quantities": [{"quantity": "the barrier for one neutral atom to pass through, from where it lands on the upper face (0 where it falls into the opening; a low one can hide a deep trap, as it leaves out the energy to get away), in eV", "methods_and_checks": ["Plane-wave PAW DFT in our DFT code, on a neutral, free-standing sheet. r²SCAN+rVV10 (in TaS₂ and NbS₂, rev-vdW-DF2) relaxed the minima and paths, which the learned potential PET-MAD-S 1.6 proposed, and the other functionals are single points at its structures. The barriers are unchecked, as we found no measured one for a metal's passage through a known opening. Against related measurements, mostly on supported sheets or bulk crystals, r²SCAN+rVV10 missed two of our marks. Taking a top under the free atom's energy plus 0.3 eV as passable, it gave 4 of 5 reported outcomes (3 of them inferred with DFT's help), but not the only one that was blocked, Au at bilayer silica. For K on graphene it gave a binding 46% (0.46 eV) stronger, and a height just over 7% lower, than those on graphite, against marks of 25% and 7%. It met our marks on 6 bond lengths in graphene's holes (1.2% off on average; 4 are EXAFS fits of N-doped carbon powders) and on adatoms' sites and magnetism (5 of 6 right, but not Co's site). The search can miss a lower path or minimum. A second one, with other random starts and twice the effort, moved 5 of 58 random cases' barriers by over 0.1 eV: one down by 0.4 eV (53%), and four up by 8 to 14%. Another learned potential led DFT to a barrier over 0.1 eV lower in 2 of 27 (by 4 to 5%), and to such a deeper minimum in 1 of 28 (by 7% of its binding). Cells about twice as large moved 10 barriers by 0.05 eV on average (1.5% of their mean, but 45% of the smallest), and their binding energies by up to 7%, though the cases that depend most on the k-mesh weren't among them. In 4 cases VASP, on the same structures, differed by up to 0.02 eV in the barrier (at most 8%) and up to 0.13 eV in the binding energy (29% of that one)."], "members": [{"member": "Li", "r²SCAN+rVV10": 3.89, "HSE06+rVV10": 3.96, "rev-vdW-DF2": 4.18, "RPBE": 4.32}, {"member": "Na", "r²SCAN+rVV10": 6.68, "HSE06+rVV10": 6.84, "rev-vdW-DF2": 7.06, "RPBE": 7.19}, {"member": "Al", "r²SCAN+rVV10": 2.54, "HSE06+rVV10": 2.76, "rev-vdW-DF2": 2.84, "RPBE": 2.94}, {"member": "Ti", "note": "In r²SCAN+rVV10 the cell's moment is 4 μB at the upper landing and 0 at the top, so the barrier assumes that the spin changes freely on the way.", "r²SCAN+rVV10": 3.03, "HSE06+rVV10": 3.08, "rev-vdW-DF2": 2.94, "RPBE": 3.15}, {"member": "Cr", "note": "In r²SCAN+rVV10 the cell's moment is 6 μB at the upper landing and 2 at the top, so the barrier assumes that the spin changes freely on the way.", "r²SCAN+rVV10": 4.04, "HSE06+rVV10": 4.3, "rev-vdW-DF2": 3.64, "RPBE": 4.18}, {"member": "Mn", "note": "In r²SCAN+rVV10 the cell's moment is 5 μB at the upper landing and 3 at the top, so the barrier assumes that the spin changes freely on the way.", "r²SCAN+rVV10": 2.86, "HSE06+rVV10": 3.39, "rev-vdW-DF2": 2.69, "RPBE": 3.48}, {"member": "Co", "note": "In r²SCAN+rVV10 the cell's moment is 3 μB at the upper landing and 1 at the top, so the barrier assumes that the spin changes freely on the way.", "r²SCAN+rVV10": 2.05, "HSE06+rVV10": 2.35, "rev-vdW-DF2": 1.7, "RPBE": 2.33}, {"member": "Ni", "r²SCAN+rVV10": 1.92, "HSE06+rVV10": 2.11, "rev-vdW-DF2": 2.24, "RPBE": 2.57}, {"member": "Cu", "r²SCAN+rVV10": 3.78, "HSE06+rVV10": 3.98, "rev-vdW-DF2": 4.11, "RPBE": 4.38}, {"member": "Mo", "note": "In r²SCAN+rVV10 the cell's moment is 6 μB at the upper landing and 0 at the top, so the barrier assumes that the spin changes freely on the way.", "r²SCAN+rVV10": 3.45, "HSE06+rVV10": 3.46, "rev-vdW-DF2": 2.66, "RPBE": 3.42}, {"member": "Ru", "r²SCAN+rVV10": 3.16, "HSE06+rVV10": 3.31, "rev-vdW-DF2": 3.19, "RPBE": 3.56}, {"member": "Rh", "r²SCAN+rVV10": 3.15, "HSE06+rVV10": 3.29, "rev-vdW-DF2": 3.35, "RPBE": 3.91}, {"member": "Pd", "r²SCAN+rVV10": 3.96, "HSE06+rVV10": 4.02, "rev-vdW-DF2": 4.28, "RPBE": 4.88}, {"member": "Ag", "r²SCAN+rVV10": 6.03, "HSE06+rVV10": 6.21, "rev-vdW-DF2": 6.32, "RPBE": 6.78}, {"member": "In", "r²SCAN+rVV10": 6.39, "HSE06+rVV10": 6.37, "rev-vdW-DF2": 6.76, "RPBE": 6.99}, {"member": "Ta", "note": "In r²SCAN+rVV10 the cell's moment is 3 μB at the upper landing and 1 at the top, so the barrier assumes that the spin changes freely on the way.", "r²SCAN+rVV10": 1.76, "HSE06+rVV10": 1.67, "rev-vdW-DF2": 1.9, "RPBE": 2.35}, {"member": "W", "note": "In r²SCAN+rVV10 the cell's moment is 6 μB at the upper landing and 0 at the top, so the barrier assumes that the spin changes freely on the way.", "r²SCAN+rVV10": 1.94, "HSE06+rVV10": 1.96, "rev-vdW-DF2": 1.48, "RPBE": 2.2}, {"member": "Ir", "r²SCAN+rVV10": 2.09, "HSE06+rVV10": 2.16, "rev-vdW-DF2": 2.3, "RPBE": 2.71}, {"member": "Pt", "r²SCAN+rVV10": 3.54, "HSE06+rVV10": 3.53, "rev-vdW-DF2": 3.65, "RPBE": 3.96}, {"member": "Au", "r²SCAN+rVV10": 5.61, "HSE06+rVV10": 5.65, "rev-vdW-DF2": 5.71, "RPBE": 6.0}], "agreement": {"margin": 0.1, "all methods": {"on_each_member's_sign": {"agree": 20, "disagree": 0}, "on_each_pair's_order": {"agree": 164, "disagree": 13, "too_close_to_tell": 13}}, "HSE06+rVV10 against r²SCAN+rVV10": {"on_each_member's_sign": {"agree": 20, "disagree": 0}, "on_each_pair's_order": {"agree": 177, "disagree": 1, "too_close_to_tell": 12}, "mean_difference": 0.127, "mean_absolute_difference_as_percent_of_the_mean_size": 3.9, "mean_absolute_difference_in_changes_between_members_as_percent_of_their_mean_size": 9.0}, "rev-vdW-DF2 against r²SCAN+rVV10": {"on_each_member's_sign": {"agree": 20, "disagree": 0}, "on_each_pair's_order": {"agree": 169, "disagree": 10, "too_close_to_tell": 11}, "mean_difference": 0.0565, "mean_absolute_difference_as_percent_of_the_mean_size": 7.9, "mean_absolute_difference_in_changes_between_members_as_percent_of_their_mean_size": 21.0}, "RPBE against r²SCAN+rVV10": {"on_each_member's_sign": {"agree": 20, "disagree": 0}, "on_each_pair's_order": {"agree": 172, "disagree": 7, "too_close_to_tell": 11}, "mean_difference": 0.472, "mean_absolute_difference_as_percent_of_the_mean_size": 13.2, "mean_absolute_difference_in_changes_between_members_as_percent_of_their_mean_size": 16.0}}}, {"quantity": "the atom's binding energy in the deepest minimum that was found at the opening with the sheet's atoms in their places, from the free atom (positive where it binds), in eV", "methods_and_checks": ["Plane-wave PAW DFT in our DFT code, on a neutral, free-standing sheet. r²SCAN+rVV10 (in TaS₂ and NbS₂, rev-vdW-DF2) relaxed the minima and paths, which the learned potential PET-MAD-S 1.6 proposed, and the other functionals are single points at its structures. The barriers are unchecked, as we found no measured one for a metal's passage through a known opening. Against related measurements, mostly on supported sheets or bulk crystals, r²SCAN+rVV10 missed two of our marks. Taking a top under the free atom's energy plus 0.3 eV as passable, it gave 4 of 5 reported outcomes (3 of them inferred with DFT's help), but not the only one that was blocked, Au at bilayer silica. For K on graphene it gave a binding 46% (0.46 eV) stronger, and a height just over 7% lower, than those on graphite, against marks of 25% and 7%. It met our marks on 6 bond lengths in graphene's holes (1.2% off on average; 4 are EXAFS fits of N-doped carbon powders) and on adatoms' sites and magnetism (5 of 6 right, but not Co's site). The search can miss a lower path or minimum. A second one, with other random starts and twice the effort, moved 5 of 58 random cases' barriers by over 0.1 eV: one down by 0.4 eV (53%), and four up by 8 to 14%. Another learned potential led DFT to a barrier over 0.1 eV lower in 2 of 27 (by 4 to 5%), and to such a deeper minimum in 1 of 28 (by 7% of its binding). Cells about twice as large moved 10 barriers by 0.05 eV on average (1.5% of their mean, but 45% of the smallest), and their binding energies by up to 7%, though the cases that depend most on the k-mesh weren't among them. In 4 cases VASP, on the same structures, differed by up to 0.02 eV in the barrier (at most 8%) and up to 0.13 eV in the binding energy (29% of that one)."], "members": [{"member": "Li", "r²SCAN+rVV10": 0.17, "HSE06+rVV10": 0.16, "rev-vdW-DF2": 0.2, "RPBE": -0.04}, {"member": "Na", "r²SCAN+rVV10": 0.14, "HSE06+rVV10": 0.14, "rev-vdW-DF2": 0.16, "RPBE": -0.02}, {"member": "Al", "r²SCAN+rVV10": 0.51, "HSE06+rVV10": 0.5, "rev-vdW-DF2": 0.49, "RPBE": 0.08}, {"member": "Ti", "r²SCAN+rVV10": 1.17, "HSE06+rVV10": 1.01, "rev-vdW-DF2": 1.24, "RPBE": 0.71}, {"member": "Cr", "r²SCAN+rVV10": 0.34, "HSE06+rVV10": 0.24, "rev-vdW-DF2": 0.33, "RPBE": -0.07}, {"member": "Mn", "r²SCAN+rVV10": 0.16, "HSE06+rVV10": 0.17, "rev-vdW-DF2": 0.16, "RPBE": -0.08}, {"member": "Co", "r²SCAN+rVV10": 1.01, "HSE06+rVV10": 0.46, "rev-vdW-DF2": 0.79, "RPBE": 0.27}, {"member": "Ni", "r²SCAN+rVV10": 1.13, "HSE06+rVV10": 0.58, "rev-vdW-DF2": 1.54, "RPBE": 0.88}, {"member": "Cu", "r²SCAN+rVV10": 0.72, "HSE06+rVV10": 0.35, "rev-vdW-DF2": 0.47, "RPBE": 0.01}, {"member": "Mo", "r²SCAN+rVV10": 0.3, "HSE06+rVV10": 0.27, "rev-vdW-DF2": 0.32, "RPBE": -0.1}, {"member": "Ru", "r²SCAN+rVV10": 1.47, "HSE06+rVV10": 1.36, "rev-vdW-DF2": 1.71, "RPBE": 0.94}, {"member": "Rh", "r²SCAN+rVV10": 1.49, "HSE06+rVV10": 1.39, "rev-vdW-DF2": 1.79, "RPBE": 1.06}, {"member": "Pd", "r²SCAN+rVV10": 1.62, "HSE06+rVV10": 1.28, "rev-vdW-DF2": 1.42, "RPBE": 0.79}, {"member": "Ag", "r²SCAN+rVV10": 0.34, "HSE06+rVV10": 0.2, "rev-vdW-DF2": 0.22, "RPBE": -0.19}, {"member": "In", "r²SCAN+rVV10": 0.38, "HSE06+rVV10": 0.36, "rev-vdW-DF2": 0.36, "RPBE": -0.07}, {"member": "Ta", "r²SCAN+rVV10": 1.35, "HSE06+rVV10": 1.26, "rev-vdW-DF2": 1.21, "RPBE": 0.58}, {"member": "W", "r²SCAN+rVV10": 0.48, "HSE06+rVV10": 0.45, "rev-vdW-DF2": 0.5, "RPBE": -0.01}, {"member": "Ir", "r²SCAN+rVV10": 1.51, "HSE06+rVV10": 1.46, "rev-vdW-DF2": 1.74, "RPBE": 0.96}, {"member": "Pt", "r²SCAN+rVV10": 2.19, "HSE06+rVV10": 2.0, "rev-vdW-DF2": 2.23, "RPBE": 1.47}, {"member": "Au", "r²SCAN+rVV10": 0.67, "HSE06+rVV10": 0.43, "rev-vdW-DF2": 0.48, "RPBE": -0.1}], "agreement": {"margin": 0.1, "all methods": {"on_each_member's_sign": {"agree": 9, "disagree": 1, "too_close_to_tell": 10}, "on_each_pair's_order": {"agree": 123, "disagree": 12, "too_close_to_tell": 55}}, "HSE06+rVV10 against r²SCAN+rVV10": {"on_each_member's_sign": {"agree": 20, "disagree": 0}, "on_each_pair's_order": {"agree": 150, "disagree": 3, "too_close_to_tell": 37}, "mean_difference": -0.154, "mean_absolute_difference_as_percent_of_the_mean_size": 18.1, "mean_absolute_difference_in_changes_between_members_as_percent_of_their_mean_size": 26.6}, "rev-vdW-DF2 against r²SCAN+rVV10": {"on_each_member's_sign": {"agree": 20, "disagree": 0}, "on_each_pair's_order": {"agree": 161, "disagree": 5, "too_close_to_tell": 24}, "mean_difference": 0.0105, "mean_absolute_difference_as_percent_of_the_mean_size": 14.9, "mean_absolute_difference_in_changes_between_members_as_percent_of_their_mean_size": 28.9}, "RPBE against r²SCAN+rVV10": {"on_each_member's_sign": {"agree": 9, "disagree": 1, "too_close_to_tell": 10}, "on_each_pair's_order": {"agree": 131, "disagree": 9, "too_close_to_tell": 50}, "mean_difference": -0.504, "mean_absolute_difference_as_percent_of_the_mean_size": 58.8, "mean_absolute_difference_in_changes_between_members_as_percent_of_their_mean_size": 33.8}}}]}